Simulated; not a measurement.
{"formula": "SrLaGa", "space_group": "Pnma", "property": "electric field gradients and quadrupole couplings", "method": {"name": "r²SCAN", "program": "dft", "known_error": "In our tests on 74 crystals, 83 quadrupole couplings of various elements lay typically 10% from the measured ones, and within 25% four times in five, though small ones can be far off."}, "notes": ["The gradients are for atoms at rest. Vzz is the tensor's principal value of largest size. A coupling is the size of eQVzz/h, for the isotope's tabulated quadrupole moment Q (Stone, IAEA, INDC(NDS)-0833, 2021)."], "caution": "Some of these results are doubtful; see the notes after them.", "values": {"sites": {"Sr": {"Vzz_1e21_V_per_m2": -1.48, "asymmetry": 0.64, "isotope": "87Sr", "quadrupole_coupling_size_MHz": 10.9, "highest_NQR_line_MHz": 1.75}, "La": {"Vzz_1e21_V_per_m2": 7.56, "asymmetry": 0.24, "isotope": "139La", "quadrupole_coupling_size_MHz": 37.6, "highest_NQR_line_MHz": 8.02}, "Ga": {"Vzz_1e21_V_per_m2": 1.77, "asymmetry": 0.67, "Vzz_axis": "at 59° to its shortest bond (to La)", "isotope": "69Ga", "quadrupole_coupling_size_MHz": 7.31, "highest_NQR_line_MHz": 3.92}}}, "structure": {"cell": {"a": 8.074, "b": 5.339, "c": 9.183}, "sites": [["Sr", "4c", 0.016, 0.25, 0.1888], ["La", "4c", 0.169, 0.25, 0.5889], ["Ga", "4c", 0.2834, 0.25, 0.9114]], "relaxed_in": "r²SCAN", "starting_structure": "a calculated one from the Alexandria database"}, "ground_state": {"method": "r²SCAN", "program": "dft", "energy_above_hull_meV_per_atom": 8, "magnetic_order": "none"}, "notes_on_the_results": {"notes": ["By Löwdin's projections, Ga's p orbital along the axis of Vzz holds 0.84 electrons, and the two across it 0.88 each on average. These counts move charge from anions to cations, so they compare only between sites with like neighbours, and to about 0.03 electron. In our tests an imbalance of under 0.2 electron followed the gradient poorly.", "At Sr and La, a coarser mesh of k-points may change the gradient by up to a quarter, or by 0.04 × 10²¹ V/m² where it is small.", "The remaining notes are on the crystal's structure and ground state.", "The ground state's bands, in r²SCAN, touch or overlap only slightly, and that functional can close a real gap."]}, "run_times": {"this_property": ["r²SCAN single point with electric field gradients, 2 runs (12 atoms): 12 s (224 k-points) and 26 s (480 k-points) on 16 vCPUs.", "r²SCAN single point (12 atoms, 224 k-points): 20 s on 16 vCPUs (AMD EPYC).", "Together these used 15 vCPU-minutes."]}}